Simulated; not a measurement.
{"formula": "C5H13NO7", "space_group": "P2_1", "property": "Bader charges", "method": {"name": "r²SCAN+rVV10, with Bader's analysis of the density", "program": "our DFT code", "known_error": "In our tests on over 100 crystals, our DFT code's and VASP's mean charges of an element differed by 0.01 e in the median, and by about 0.3 e at most, in perchlorates, where our DFT code's match a calculation with all the electrons."}, "notes": ["Sites are numbered by element in the order of the structure's list, and are given only where an element's atoms differ by 0.05 e or more.", "A Bader charge is not an oxidation state: in a salt it's usually smaller, and in an alloy it also counts how the atoms share the space.", "Our own script averages the atoms' charges, and gives any maximum of the density on a bond between two like atoms of a non-metal or metalloid to those atoms.", "The remaining notes are on the crystal's structure and ground state.", "In a crystal of molecules, the gap in r²SCAN+rVV10 was typically 35 to 45% narrower than by G₀W₀ in our tests."], "values": {"mean_charges_e": {"C": 0.95, "H": 0.39, "O": -1.25, "N": -1.15}, "charges_of_unlike_sites_e": {"C1": 1.75, "C2": 1.69, "C3": 0.5, "C4": 0.56, "C5": 0.27, "H1": 0.08, "H2": 0.66, "H3": 0.63, "H4": 0.48, "H5": 0.09, "H6": 0.05, "H7": 0.52, "H8": 0.1, "H9": 0.64, "H10": 0.52, "H11": 0.64, "H12": 0.07, "H13": 0.63, "O1": -1.25, "O2": -1.2, "O3": -1.26, "O4": -1.27, "O5": -1.29, "O6": -1.2, "O7": -1.26}, "mean_basin_volumes_Å3": {"C": 6.2, "H": 3.5, "O": 16.4, "N": 13.2}}, "structure": {"cell": {"a": 5.113, "b": 10.991, "c": 7.443, "beta": 95.94}, "sites": [["C", "2a", -0.0055, 0, 0.1752], ["C", "2a", 0.0403, 0.6126, 0.3452], ["C", "2a", 0.076, 0.4988, 0.6312], ["C", "2a", 0.0733, 0.1012, 0.4742], ["C", "2a", 0.3837, 0.2463, 0.9809], ["H", "2a", 0.0151, 0.411, 0.5708], ["H", "2a", 0.0843, 0.5248, 0.1251], ["H", "2a", 0.2123, 0.2542, 0.3968], ["H", "2a", 0.2315, 0.7173, 0.9169], ["H", "2a", 0.2803, 0.075, 0.5016], ["H", "2a", 0.2294, 0.3097, 1.0076], ["H", "2a", 0.2939, 0.8622, 0.9811], ["H", "2a", 0.3378, 0.1551, 0.0245], ["H", "2a", 0.3534, 0.7823, 0.4793], ["H", "2a", 0.389, 0.8074, 0.7853], ["H", "2a", 0.4512, 0.5064, 0.737], ["H", "2a", 0.4088, 0.246, 0.8375], ["H", "2a", 0.4672, 0.3986, 0.5018], ["O", "2a", 0.006, 0.5136, 0.2476], ["O", "2a", 0.0454, 0.2093, 0.3734], ["O", "2a", 0.1521, 0.704, 0.2985], ["O", "2a", 0.1852, 0.5322, 0.9454], ["O", "2a", 0.2222, 0.969, 0.1477], ["O", "2a", 0.3486, 0.5179, 0.6198], ["O", "2a", 0.4901, 0.823, 0.56], ["N", "2a", 0.3656, 0.7867, 0.9185]], "relaxed_in": "r²SCAN+rVV10", "starting_structure": "a measured one from the Crystallography Open Database"}, "ground_state": {"method": "r²SCAN+rVV10", "program": "our DFT code", "energy_above_hull_meV_per_atom": 124, "magnetic_order": "none"}, "run_times": {"this_property": ["Our DFT code, r²SCAN+rVV10 single point with Bader charges (52 atoms, 108 k-points): 53 s on 16 vCPUs (Intel Xeon)."]}}